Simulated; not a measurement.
{"formula": "ZrPdSn", "space_group": "F-43m", "property": "dielectric response", "method": {"name": "r²SCAN perturbation theory, at 0 K", "program": "dft", "known_error": "In our tests against measurements, in r²SCAN, electronic permittivities over 5, in transition metals' compounds, were typically 16% too high (12 crystals), and static ones from 20 to 40 were 16% off (20, mostly measured at room temperature)."}, "notes": ["In our tests on crystals that have gaps under 1.5 eV and no Pb or Bi, the electronic permittivity was up to 40% off.", "The indices and the reflectance, at normal incidence, hold well below the gap and above the vibrations, and the polarisability is by Clausius and Mossotti's relation.", "The listed frequencies are harmonic, at Γ and transverse, with each degenerate set given once. Stability away from Γ wasn't calculated.", "The static permittivity is for a cell that keeps its shape, so it leaves out any part from a piezoelectric strain.", "The values leave out spin–orbit coupling.", "The remaining notes are on the crystal's structure and ground state.", "In an intermetallic compound, boride, carbide or silicide of a transition metal, the gap in r²SCAN can be too wide as well as too narrow."], "caution": "Some of these results are doubtful; see the notes after them.", "structure": {"cell": {"a": 6.357}, "sites": [["Zr", "4a", 0, 0, 0], ["Pd", "4c", 0.25, 0.25, 0.25], ["Sn", "4b", 0.5, 0.5, 0.5]], "relaxed_in": "r²SCAN", "starting_structure": "a calculated one from the Materials Project"}, "values": {"static_permittivity": 22.3, "electronic_permittivity": 18.3, "ionic_permittivity": 4.04, "refractive_index": 4.28, "principal_refractive_indices": [4.277, 4.277, 4.277], "birefringence": 0.0, "reflectance_below_the_gap": 0.386, "electronic_polarisability_Å3_per_formula_unit": 13.1, "static_permittivity_tensor": [[22.3, 0, 0], [0, 22.3, 0], [0, 0, 22.3]], "electronic_permittivity_tensor": [[18.3, 0, 0], [0, 18.3, 0], [0, 0, 18.3]], "born_charges_e": [{"site": "Zr", "mean": 2.72}, {"site": "Pd", "mean": -3.48}, {"site": "Sn", "mean": 0.76}], "infrared_active_frequencies_cm-1": [173, 195], "permittivity_that_each_adds": [0.1, 3.94], "other_optical_frequencies_cm-1": [], "highest_polar_longitudinal_frequency_cm-1": 215}, "ground_state": {"method": "r²SCAN", "program": "dft", "energy_above_hull_meV_per_atom": 0, "magnetic_order": "none"}, "notes_on_the_results": {"notes": ["The k-mesh may be coarse for the vibrations. It wasn't refined further, since a small error in their forces would change the static permittivity by under 4%.", "The least direct gap is only 1.27 eV in r²SCAN, whose gaps are usually too narrow, so the electronic permittivity and the figures that grow with it may be too large. In our tests r²SCAN's ε∞ was 7% above measurement in GaAs, but 29% in Cu₂O, whose band edge has d states.", "Of the 4.04 that the ions add to the mean permittivity, 3.94 comes from the vibration at 195 cm⁻¹ (kinetic energy 50% Zr and 50% Pd). The polar vibrations' mean frequency, weighted by what each adds and taken over inverse squares, is 195 cm⁻¹.", "The lowest optical vibration's kinetic energy is 62% Sn, 21% Zr and 17% Pd, and the highest one's 50% Zr and 50% Pd.", "The remaining notes are on the crystal's structure and ground state.", "Learned potentials relaxed some other structures of this formula and put them higher, and DFT didn't calculate them, so one may still be lower."]}, "run_times": {"this_property": ["r²SCAN DFPT Γ-point phonons, permittivity and Born charges with their ground state (3 atoms, 7×7×7 k-mesh, further k-points of its own for the field's response): 12 s on 4 vCPUs (AMD EPYC 9R45)."]}}